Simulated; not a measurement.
{"formula": "PdAsSe", "space_group": "P2_13", "property": "surface energy and work function", "of": {"face": "(1 0 0)", "termination": "AsSe, with Pd at 0.65 Å beneath it as cut"}, "method": {"name": "r²SCAN on a slab", "program": "dft", "known_error": "In our r²SCAN tests, work functions were 0.2 eV too low on average and up to 0.7 (37 faces of 16 crystals), and five elements' mean surface energies within 21% of measurement; compounds' are untested."}, "notes": ["The surface stress is rough: in our test on one face of a metal, it went from 0.8 to 1.9 N/m with the mesh and the thickness.", "The cut breaks 5.3 Pd–As (2.52 Å) and 5.3 Pd–Se (2.62 Å) bonds per nm², for the two new faces together.", "The slab is bare and stoichiometric. A learned potential (PET-OMat) chose its cut and starting positions, from which r²SCAN relaxed it. A reconstruction may have been missed, and no other thickness was tried."], "caution": "The crystal's structure or ground state is in some doubt; see the notes after the results.", "structure": {"cell": {"a": 6.142}, "sites": [["Pd", "4a", 0.2422, 0.2422, 0.2422], ["As", "4a", 0.6348, 0.6348, 0.6348], ["Se", "4a", 0.8628, 0.8628, 0.8628]], "relaxed_in": "r²SCAN", "starting_structure": "a measured one from the Crystallography Open Database", "slab": {"atoms": 24, "thickness_A": 12.3, "surface_cell": {"a": 6.14, "b": 6.14, "gamma": 90.0}}}, "values": {"surface_energy_J_per_m2": 0.48, "work_function_eV": 5.04, "tensile_surface_stress_averaged_over_directions_N_per_m": 2.1, "outer_atoms_move_out_from_slab_middle_A": {"Se": 0.03, "As": -0.02}}, "ground_state": {"method": "r²SCAN", "program": "dft", "energy_above_hull_meV_per_atom": 0, "magnetic_order": "none"}, "notes_on_the_results": {"notes": ["The remaining notes are on the crystal's structure and ground state.", "Learned potentials relaxed some other structures of this formula and put them higher, and DFT didn't calculate them, so one may still be lower."]}, "run_times": {"this_property": ["The learned potential PET-OMat, first guess at the structure, which DFT may not use (12 atoms): 8 s on 4 vCPUs (AMD EPYC).", "The learned potential PET-OMat, screening and relaxations of candidate slabs, 3 runs (at most 112 atoms): from 81 s (1 face) to 3.2 min (8 faces) on 16 vCPUs (AMD EPYC), summing to 6.6 min.", "r²SCAN relaxation in a fixed cell (24 atoms, 36 k-points, cell with vacuum, 5 steps): 3.5 min on 4 vCPUs (Intel Xeon Gold 6455B).", "r²SCAN single point, 2 runs: 85 s (12 atoms, 891 k-points) and 5.3 min (24 atoms, 81 k-points, cell with vacuum) on 4 vCPUs.", "r²SCAN relaxation in a fixed cell, 4 runs (cell with vacuum): from 84 s (36 atoms, 30 k-points, 4 steps) to 3.4 min (48 atoms, 18 k-points, 7 steps) on 16 vCPUs (AMD EPYC), summing to 9.6 min.", "r²SCAN single point, 5 runs: from 53 s (12 atoms, 945 k-points) to 2.6 min (48 atoms, 36 k-points, cell with vacuum) on 16 vCPUs (AMD EPYC), summing to 9.3 min.", "r²SCAN single point (12 atoms, 864 k-points): 1.8 min on 4 vCPUs (AMD EPYC).", "Together these used 7.6 vCPU-hours.", "These runs were for 5 cuts of its faces together."]}}